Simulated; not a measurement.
{"formula": "BiPO4", "space_group": "P2_1/c", "property": "point defect", "of": {"defect": "Cl on O's site", "site": ["O", "4e", 0.1814, 0.5067, 0.2393]}, "method": {"name": "r²SCAN supercell at one k-point, searched from several starting structures in PBEsol, corrected for its size, and set against HSE06's band edges", "program": "VASP 6.6.1, with our DFT code for the band edges and the permittivity, and pydefect 0.10.1 for the correction"}, "notes": ["Only the nearest neighbours are listed, so longer bonds may be left out. In such a compound of Bi, HSE06's gap may be too wide as well as too narrow, and the levels' depths err with it. The edges' error also passes into the formation energies of charged states, and of those with a shallow or localised carrier.", "The remaining notes are on the crystal's structure and ground state.", "With spin–orbit coupling a gap in r²SCAN is usually too narrow, so it needn't be nearer the real one than the gap without."], "caution": "Some of these results are doubtful; see the notes after them.", "values": {"host_band_gap_eV": 5.33, "stable_charges": [1], "further_charges_may_be_stable": true, "transition_levels": [], "formation_energy_with_fermi_level_at_valence_band_top_eV": {"+1": -1.39}, "formation_energy_with_fermi_level_in_mid_gap_eV": 1.28, "growth_for_these_energies": {"favours_the_defect": "most", "chemical_potentials_from_elements_at_0_K_eV": {"Cl": -1.53, "O": -3.07}, "in_equilibrium_with": ["elemental Bi", "solid Bi₂P₄O₁₃ from the Materials Project", "solid BiCl₃ from our own calculations"]}}, "structure": {"cell": {"a": 6.486, "b": 6.966, "c": 8.172, "beta": 126.43}, "sites": [["Bi", "4e", 0.1979, 0.1429, 0.2858], ["P", "4e", 0.315, 0.6623, 0.2018], ["O", "4e", 0.1418, 0.6577, 0.6233], ["O", "4e", 0.1814, 0.5067, 0.2393], ["O", "4e", 0.3542, 0.6014, 0.0376], ["O", "4e", 0.4072, 0.2042, 0.1155]], "relaxed_in": "r²SCAN", "starting_structure": "a calculated one from the Materials Project"}, "ground_state": {"method": "r²SCAN", "program": "our DFT code", "energy_above_hull_meV_per_atom": 0, "magnetic_order": "none"}, "notes_on_the_results": {"notes": ["Charges from +1 to −1 were calculated, in a supercell of 72 atoms whose images lie 9.5 Å apart. There, at one mean-value k-point, away from Γ, VASP relaxed 13 defect structures with PBEsol, and then, with r²SCAN, the best at each charge that the defect held. A relaxation stops, often at its first step in the second functional, once it is predicted to gain under 4 meV more in the first or 8 meV in the second, and that gain is counted. One that runs out of steps may have up to 50 meV left. The size correction (after Kumagai and Oba) uses a static permittivity of 21 to 72 by axis. Of three sites it is on the one that is lowest at a charge of +1, by 0.01 and 0.45 eV in PBEsol. Its other charges were started only there, and on another site its levels may differ. Of the four sites that O has, only three were calculated.", "Aligned by the mean electrostatic potential, HSE06's valence-band top lies 0.70 eV below r²SCAN's, and its conduction-band bottom 0.23 eV above r²SCAN's, whose gap is 4.40 eV with the supercell's settings. These values leave out spin–orbit coupling, which narrows the ground state's gap by 0.70 eV. Unless it is said below, a deep level stays put while those edges move, so its depth changes by that edge's shift.", "At a charge of +1, it has 1 P at 2.01 Å and 1 Bi at 2.84 Å, where O had 1 P at 1.53 Å and 1 Bi at 2.56 Å, and lies 0.5 Å off the site. At a charge of −1, it has 2 Bi at 2.59 to 2.63 Å, 7 O at 2.76 to 3.14 Å and 1 P at 2.99 Å, where O had 1 P at 1.53 Å, 7 O at 2.48 to 3.12 Å and 2 Bi at 2.53 to 2.56 Å, and lies 0.3 Å off the site, and one P atom has moved 1.3 Å away from the defect's site.", "The following capture's numbers are only for information, and aren't settled, since the energy of one of its two charges isn't. At a charge of 0 the defect can capture a hole from the valence-band top, which frees 4.57 eV. The atoms then move, by 5.4 amu^½ Å in mass-weighted distance, and give 1.40 eV to phonons, so the emission peaks at 3.17 eV. Of that relaxation, 0.45 eV is the correction for the cell's size, mostly for the ions' polarisation beyond it. The motion and its forces are only those within the cell. By the forces that set off that motion, the phonons' mean energy is 49 meV, and so the Huang–Rhys factor is 28. That makes the band 0.62 eV wide at half its height in the cold, and 0.72 eV at 300 K. The two states' parabolas cross 1.8 eV up, which is the classical barrier to capture without light. Any error in HSE06's gap passes into these energies. This capture is at the level (+1/0), 4.57 eV above the valence-band top and 0.76 eV below the conduction-band bottom. That isn't among the levels above, since the state at a charge of 0 misses being stable by 0.10 eV where it comes nearest. In that state the electron traps itself. 73% of its orbital is on one Bi. The Bi's 6 bonds to O, of 2.29 to 2.51 Å, change by between −0.08 and +0.44 Å, and its bond to Cl, of 2.92 Å, lengthens by 0.10 Å. The Bi moves 0.26 Å relative to those neighbours.", "At a charge of −1, but for the move of the conduction-band bottom to HSE06's, electrons are bound hardly more deeply than in the perfect crystal, if at all, and may lie on the host. So that charge isn't counted. Whether a charge more negative than +1 is stable isn't known, since that turns on an energy that this method can't give.", "These numbers aren't settled, and are only for information. With the Fermi level at the valence-band top, the formation energy came out at 3.18 eV at a charge of 0 and 7.56 eV at −1. Counted from the valence-band top, the runs put the level (+1/−1) at 4.47 eV.", "Cl₂ and O₂ are taken as no richer than at 1000 K and 1 bar, and all else is at 0 K. With the Fermi level less than 1.39 eV above the valence-band top its energy is below zero, so it would form until it had pushed the Fermi level back. The supercell's shape and volume were held, and the strain around this Cl reaches its images, so the formation energies may be too high or too low.", "The remaining notes are on the crystal's structure and ground state.", "Without spin–orbit coupling, a wide gap in r²SCAN of an oxide of Bi is typically within about 10% of the measured edge of absorption."], "on_the_method": {"known_error": "Twenty donors' levels were 0.15 eV from measured ones on average, but the seven deeper than 0.1 eV were 0.4 off and the worst 1.4; formation energies were 0.5 eV off for Schottky and Frenkel pairs, nearly all in halides, and a like calculation of neutral oxygen vacancies was 0.8 eV off."}}, "run_times": {"this_property": ["Our DFT code, r²SCAN single point (24 atoms, 36 k-points): 11 s on 4 vCPUs (AMD EPYC).", "Our DFT code, HSE06 single point with band energies (24 atoms, 3×3×3 k-mesh, bands at 4 k-points): 81 s on 16 vCPUs (Intel Xeon).", "Our DFT code, r²SCAN single point with band energies (24 atoms, 72 k-points, bands at 4 k-points): 9 s on 16 vCPUs (Intel Xeon).", "Our DFT code, r²SCAN DFPT Γ-point phonons, permittivity and Born charges with their ground state (24 atoms, 36 k-points, further k-points of its own for the field's response): 58 s on 16 vCPUs (AMD EPYC).", "pydefect, finite-size charge corrections, 19 runs: 2 to 7 s each on 4 vCPUs, summing to 59 s.", "Its runs, timed or not, include those on the perfect crystal, and any on an element, but not those behind its hull of competing phases."]}}